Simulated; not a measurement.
{"film": "amorphous In–Ga–Zn oxide (In:Ga:Zn = 1:3:2)", "defect": "one H in an oxygen vacancy", "method": "Plane-wave PAW DFT in VASP 6.6.1, with the potentials In_d, Ga_d_GW, Zn, O and H, at 450 eV, in a periodic amorphous cell of about 72 metal atoms, made self-consistent at the one k-point (¼, ¼, ¼). Each run begins with a rough one in PBEsol, which in a charged cell gives a BRMIX warning, as it starts from neutral atoms. Every run is a single point at a structure that r²SCAN relaxed in our DFT code, in a cell that a learned potential had quenched. A defect's structure is a minimum from a search about one site. It needn't be the lowest there, nor its charge the stable one. The cell has one defect for about 100 O, and a uniform background cancels any charge. Its O are matched to the perfect film's by the least movement, which also names any vacant site, and a distance from the defect is from the nearest of that site and its H. r²SCAN and LAK are meta-GGAs, and HSE06 is a screened hybrid. A quadrupole coupling, as NMR sees it, is C_Q = eQV_zz/h, where V_zz is the largest principal value in size of the electric field gradient at the nucleus, with the atoms at rest and no spin. η is that tensor's asymmetry, from 0 to 1, and near 1 the sign of C_Q means little. Q is 2.85783 for ²H, −25.58 for ¹⁷O, 772 for ¹¹⁵In, 107 for ⁷¹Ga and 122 for ⁶⁷Zn, in mb (Pyykkö, Mol. Phys. 116, 1328, 2018), the last good to 8%. The cores are frozen, so their polarisation is left out. The atoms described are any H, any hydroxyl's O, the nearest metal to any H on metal and, where electrons are trapped, the nearby metal or pair of metals whose spheres gain most s electrons in r²SCAN. Beside an H, those must also match the metals that hold the electrons in our DFT code. If that leaves no O or no metal, the most changed one is added, which is that within 4 Å whose 1s level the defect moves most, up or down. In, Ga and Zn count as bonded to O within 2.65, 2.35 and 2.5 Å, and to H within 2.45, 2.2 and 2.25, and H to O within 1.3.", "film's_making": "The film is modelled by 8 cubic, periodic and stoichiometric cells of 168 atoms, with no surface and no hydrogen of their own. A learned potential cooled each from a melt, at 10 K/ps from 1,900 to 700 K, at no pressure. r²SCAN relaxed the cells to zero pressure, though a cube keeps a shear stress of about 1 GPa, and aged them: it put a vacancy (neutral, and +2) or a proton at each O, or a hydride beside each metal atom, relaxed, undid that and relaxed again, and kept any form that was over 0.04 eV lower with no O–O or metal–metal bond. A wider search can still find lower ones. A sputtered or ALD film isn't made so, and its structure may differ.", "known_errors": "Against PySCF's r²SCAN with all electrons in 11 small molecules, the gradients at In, Ga and Zn were on average 10 to 12% too small with the usual potentials, and 2 to 4% with semicore ones, which free the next s and p shells. With either they were about 4% too small at O, and 3% too large at H. In four cells of amorphous InGaZnO₄, semicore potentials raised In's by 10%, Ga's by 9% and Zn's by 4%. No value here is corrected for that. In five defects' cells with the usual potentials, a cutoff of 600 eV or four k-points moved an element's in r²SCAN by under 1% on average. No larger cell was tried, and no second code has repeated a film.", "lab_check": "Against seven measured couplings of Zn, Ga and O in crystalline oxides and hydroxides, r²SCAN's median miss was 20%, which misses our bar of 15%, LAK's 20% and HSE06's 18%. r²SCAN's were 20 to 26% too small at three Ga, 43% at the one Zn, and up to 17% too large at three O. With semicore potentials, which we tried afterwards, its median miss was 18%. We found none at In or H, or in a film.", "series": "Quadrupole couplings: single H atoms in oxygen vacancies in amorphous In–Ga–Zn oxide (In:Ga:Zn = 1:3:2)", "cell": {"name": "cell 7, site 104", "atoms_with_no_defect": "In12 Ga36 Zn24 O96", "side_Å": 12.93, "film's_density_g/cm³": 5.48}, "charge": "+1", "hydrogen_is": "H on metal", "metals_about_the_vacant_site_in_the_perfect_film": "Ga2Zn", "atoms_within_4_Å_of_the_defect_or_described_below,_by_their_numbers_in_this_cell,_xyz_in_Å": "the vacant site: -0.44 -0.03 0.18; H 167: 0.00 0.00 0.00; Ga 37: 0.58 0.93 -1.26; Ga 32: 1.23 -0.90 0.80; O 91: 1.34 0.02 2.34; O 76: -0.90 1.88 -1.84; O 166: 0.97 -0.21 -2.60; O 72: 0.63 -2.61 0.82; O 121: 1.97 1.93 -0.66; Zn 56: -2.99 -0.38 1.41; O 137: 2.83 -0.67 0.00; O 161: -3.36 0.55 -0.20; O 103: -2.07 0.75 2.69; Ga 13: -2.62 1.99 -1.02; Ga 42: -1.50 2.40 2.08; O 128: -2.16 3.07 0.44; O 108: 0.27 2.78 2.24; Zn 66: 1.98 1.95 2.29; Ga 43: 0.14 -3.69 -0.63; O 116: -3.14 -2.22 1.66; Ga 15: 3.65 1.02 -0.14; O 96: -1.66 -3.63 -0.69", "nuclei": [{"nucleus": "²H of atom 167", "is": "an H on metal", "neighbours_(and_how_many_O_each_metal_has)": "Ga at 1.67 Å (3 O), Ga at 1.72 Å (3 O); nearest O at 2.69 and 2.78 Å", "C_Q_MHz": {"r²SCAN": 0.062, "LAK": 0.065, "HSE06": 0.064}, "η": {"r²SCAN": 0.6, "LAK": 0.6, "HSE06": 0.61}}, {"nucleus": "¹⁷O of atom 121", "is": "the most changed O within 4 Å", "neighbours_(and_how_many_O_each_metal_has)": "Ga at 1.82 Å (3 O), Ga at 1.87 Å (4 O), Ga at 1.98 Å (4 O)", "from_the_defect_Å": 2.84, "in_the_perfect_film": "Ga at 1.84 Å (4 O), Ga at 1.84 Å (4 O), Ga at 2.08 Å (5 O)", "moved_from_there_Å": 0.21, "in_the_perfect_film_in_r²SCAN": {"C_Q_MHz": 5.1, "η": 0.39}, "C_Q_MHz": {"r²SCAN": 5.15, "LAK": 4.76, "HSE06": 5.36}, "η": {"r²SCAN": 0.38, "LAK": 0.41, "HSE06": 0.37}}, {"nucleus": "⁷¹Ga of atom 37", "is": "the nearest metal to an H on metal", "neighbours": "O at 1.80, 1.82 and 1.85 Å; H at 1.67 Å; nearest metal Ga at 2.83 Å", "from_the_defect_Å": 1.67, "in_the_perfect_film": "O at 1.84, 1.84, 1.84 and 1.85 Å; nearest metal Ga at 2.85 Å", "moved_from_there_Å": 0.26, "in_the_perfect_film_in_r²SCAN": {"C_Q_MHz": 9.0, "η": 0.36}, "C_Q_MHz": {"r²SCAN": 15.1, "LAK": 15.1, "HSE06": 15.9}, "η": {"r²SCAN": 0.87, "LAK": 0.86, "HSE06": 0.86}}], "other_atoms_within_4_Å": {"columns": "the atom (and its neighbours), its distance from the defect in Å, C_Q in MHz in the perfect film in r²SCAN, the same here in r²SCAN, LAK and HSE06, and η here in r²SCAN", "rows": ["Ga 32 (3 O and 1 H, was 4 O) 1.72 -9.0 23.9 23.8 25.0 0.22", "O 91 (InGaZn) 2.70 5.37 5.19 4.73 5.39 0.23", "O 76 (Ga3) 2.78 5.54 6.03 5.57 6.28 0.07", "O 166 (Ga2Zn) 2.78 4.96 5.06 4.62 5.29 0.41", "O 72 (Ga2Zn) 2.81 5.12 5.43 5.03 5.64 0.61", "Zn 56 (4 O) 2.85 -15.4 36.7 37.2 37.1 0.46", "O 137 (InGa2, was Ga2Zn) 2.91 4.09 5.30 4.96 5.52 0.68", "O 161 (InGaZn) 3.00 4.98 5.02 4.65 5.22 0.67", "O 103 (Ga2Zn) 3.10 4.99 5.36 4.95 5.55 0.63", "Ga 13 (4 O) 3.20 17.1 20.7 20.6 21.7 0.75", "Ga 42 (4 O) 3.27 10.5 -7.3 -7.3 -7.6 0.99", "O 128 (Ga3) 3.56 6.26 6.36 5.90 6.58 0.13", "O 108 (InGaZn) 3.56 4.69 4.78 4.43 4.99 0.71", "Zn 66 (4 O) 3.60 -21.3 -21.8 -22.0 -22.6 0.37", "Ga 43 (4 O) 3.74 -6.9 -8.1 -8.0 -8.4 0.21", "O 116 (GaZn2) 3.78 5.26 5.14 4.67 5.35 0.41", "Ga 15 (4 O, was 5 O) 3.79 21.5 24.7 25.2 25.7 0.42", "O 96 (Ga2Zn) 3.89 3.94 3.99 3.66 4.12 0.21"]}, "run_times": ["r²SCAN ground state, with core levels and field gradients, in VASP, 2 runs (168 atoms): 778 to 962 s each on 16 vCPUs (AMD EPYC, Intel Xeon).", "LAK ground state, with core levels and field gradients, in VASP (168 atoms): 793 s on 16 vCPUs (Intel Xeon).", "HSE06 ground state, with core levels and field gradients, in VASP (168 atoms): 2,670 s on 16 vCPUs (Intel Xeon)."]}